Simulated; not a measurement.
{"material": "amorphous SiO₂/largely crystalline HfO₂ with an oxide layer of 50% Ba and 50% Dy", "family": "dipole layers between amorphous silica and largely crystalline hafnia", "design": {"dopant": "Dy", "codopant": "Ba", "share": 50}, "added_cations_1e14_per_cm2": {"Ba": 3.63, "Dy": 3.63}, "method": "Learned potentials made this structure. NEP89 quenched the two films, and PET-MAD relaxed them, and then, with every mass set to 25 u, melted the middle of the stack at 5000 K, held it at 3200 K for 4.5 ps, cooled it to 1400 K in 9 ps and then to 100 K, and relaxed it. r²SCAN in our DFT code at 500 eV (PAW, Γ point, dipole correction) then relaxed it for up to 12 steps, towards 0.12 eV/Å. Atoms tagged 0 stayed where the potentials put them, and those tagged 2 moved as one body. The undoped stacks' and crystalline oxides' values were calculated beforehand in our DFT code, with the same PAW files. A threshold shift is the vacuum step of a blank, which is the same stack with a layer of HfO₂, less this stack's. The learned potential is poor for open 4f shells, so it melted Y in place of Dy, and only the DFT relaxation tells the two apart. There Dy is trivalent, with its 4f electrons held in the core, so their levels are left out of the gap.", "check_against_measurements": "This method missed its check: for six elements, differences between mean shifts were 0.32 V off, where 0.25 was allowed and predicting no change gives 0.44. That supports a large change's direction, and not its size. The other quantities are unchecked. No measured shift was compared for Ba. Measured with Dy alone, in other stacks: about −0.25 V from a 1 nm cap, of which an unknown share reached the interface (Van Elshocht et al., Journal of Vacuum Science and Technology B 27, 209, 2009).", "limits": "There is no silicon channel, gate metal or fixed charge, and the layer was put at the interface by hand. The potentials have no explicit long-range electrostatics. PET-MAD's energies favour large dipoles more than r²SCAN's do, so it probably exaggerates differences between layers. The slab's free faces can set its gap. The melt's height is fixed by an assumed volume for each oxide, which the added thickness mostly repeats.", "note": "This is one small glass. Its step scatters from glass to glass by 0.6 to 1.2 V, depending on the layer, so only the mean of many is a prediction. A state's shares are as our DFT code divides it among the atoms, and another division would give other shares.", "caution": "Some of these results are doubtful; see the notes after them.", "zero_of_the_shifts": "The blank only adds HfO₂ to HfO₂, which should shift nothing, yet its vacuum step lies 0.26 ± 0.05 V from that of the stack with no layer, for an unknown cause. So the zero of these shifts is unsure by about that much, and those from the blank were mostly more negative than the measured ones.", "threshold_shift_of_all_cells_V": {"mean": -0.98, "standard_error": 0.08, "cells": 128, "mean_from_the_stack_with_no_layer": -0.715}, "r2SCAN": {"vacuum_step_hafnia_less_silica_eV": -0.388, "slab_gap_eV": 4.111, "highest_filled_state_shares": {"O": 0.95, "Si": 0.0, "Hf": 0.05, "Ba": 0.0, "Dy": 0.0}, "lowest_empty_state_shares": {"O": 0.62, "Si": 0.18, "Hf": 0.12, "Ba": 0.05, "Dy": 0.02}, "threshold_shift_V": -0.757, "largest_force_left_eV_per_angstrom": 0.17, "dopants": {"Ba": {"effective_coordination_number": 5.36, "oxygen_bond_angstrom": 2.695, "share_of_its_oxygens_on_Si": 0.63, "share_of_its_oxygens_on_Hf": 0.53}, "Dy": {"effective_coordination_number": 5.79, "oxygen_bond_angstrom": 2.272, "share_of_its_oxygens_on_Si": 0.41, "share_of_its_oxygens_on_Hf": 0.64}}, "Si_O_Si_bridges": 41, "oxygens_on_one_Si": 14, "O_O_bonds": 0}, "structure_from_the_learned_potentials": {"cell_angstrom": [10.5, 10.5, 29.0], "elements": "O O O O O O O O O Si O O Si Si O Si Si Si O O O O O O O Si O O O O O Si O O O O O O O O O O Si Si Si O Si O O O Si O O O Si Si O O Si Si Si O Si O Si Si O O Si O Si Si O Hf O O Hf Hf Hf O O Hf Hf O O O O Hf O O O O Hf Hf Hf Hf Hf O O O O Hf Hf O O O Hf O Hf O O O Hf Hf O O Hf O O Hf O Hf O O O Hf Hf O O O O O O Hf O O O O O O O O O O Ba Ba Dy O O O Dy O Dy Dy Ba O Ba O O O O O", "tags": "011011101101010001010010001001110010000111001101111111010001000001001111211122121221111211221111112221122222122211212222221212211111221222121111111111111111111111", "positions_angstrom": [[2.528, 2.356, 7.635], [2.726, 7.828, 10.859], [10.436, 0.455, 10.412], [9.384, 2.866, 5.362], [9.98, 8.673, 15.259], [9.198, 4.24, 11.652], [8.743, 1.666, 18.583], [5.701, 1.542, 8.02], [5.133, 1.813, 10.649], [1.518, 7.402, 9.849], [9.777, 0.232, 5.632], [0.766, 6.064, 10.58], [1.121, 2.605, 8.409], [1.339, 1.067, 10.953], [4.651, 5.591, 5.092], [5.046, 5.304, 8.247], [5.757, 1.38, 6.408], [9.831, 9.671, 9.643], [10.267, 6.33, 7.448], [5.507, 4.751, 15.071], [6.161, 8.542, 7.75], [0.676, 4.146, 8.252], [4.517, 9.427, 12.271], [8.3, 8.687, 6.08], [2.06, 7.514, 8.233], [2.782, 2.344, 6.016], [2.524, 10.48, 10.833], [6.246, 7.569, 5.307], [6.214, 5.723, 7.215], [8.51, 9.382, 10.489], [0.355, 8.485, 9.923], [9.653, 5.67, 10.941], [2.756, 3.814, 5.329], [6.211, 10.37, 5.933], [7.476, 2.73, 9.924], [10.495, 1.789, 7.568], [9.468, 9.701, 8.086], [2.093, 6.323, 5.923], [4.251, 1.66, 5.794], [4.558, 9.199, 9.651], [1.484, 2.343, 9.965], [6.652, 7.665, 10.332], [6.706, 8.83, 6.253], [8.045, 3.649, 5.949], [3.604, 9.256, 10.965], [1.112, 1.531, 12.499], [3.29, 5.213, 5.911], [7.39, 8.845, 12.66], [1.556, 1.452, 15.042], [4.757, 6.619, 9.139], [0.659, 1.872, 16.406], [5.362, 4.009, 9.157], [7.706, 2.072, 12.546], [8.902, 6.936, 11.646], [1.117, 7.121, 6.962], [7.718, 3.306, 11.455], [1.428, 1.684, 5.368], [7.371, 4.934, 5.12], [9.78, 4.975, 8.214], [9.184, 7.307, 15.592], [6.162, 5.963, 5.61], [6.855, 2.518, 5.972], [9.676, 9.382, 6.516], [8.59, 4.231, 7.389], [10.389, 1.69, 5.936], [5.573, 8.044, 9.169], [3.717, 4.89, 7.441], [0.492, 8.458, 6.27], [1.984, 2.352, 13.7], [8.988, 5.481, 9.497], [5.904, 2.454, 9.403], [7.851, 8.152, 11.288], [3.618, 9.238, 23.908], [5.202, 0.309, 16.446], [7.384, 10.431, 16.309], [9.951, 6.011, 14.989], [1.869, 2.837, 23.477], [1.87, 8.086, 23.475], [5.806, 8.546, 13.897], [7.121, 6.797, 23.844], [2.626, 6.671, 15.356], [3.618, 5.422, 22.377], [5.369, 8.085, 23.476], [3.874, 0.094, 20.19], [1.771, 5.824, 18.039], [4.926, 3.86, 18.957], [5.899, 2.112, 15.622], [0.123, 0.172, 22.376], [2.957, 2.206, 19.25], [9.633, 1.988, 15.77], [0.117, 3.988, 23.901], [5.368, 9.552, 22.088], [2.017, 0.227, 18.969], [7.911, 1.828, 16.879], [4.922, 1.901, 19.731], [5.372, 5.941, 19.53], [4.521, 6.363, 15.685], [8.921, 6.963, 17.195], [0.12, 6.798, 23.844], [3.62, 1.548, 23.85], [1.87, 4.301, 22.086], [5.379, 9.066, 19.907], [1.963, 6.962, 19.688], [8.871, 9.556, 22.084], [1.871, 1.575, 21.896], [8.872, 6.827, 21.889], [8.869, 2.835, 23.47], [0.12, 9.239, 23.901], [8.886, 0.165, 19.76], [7.116, 3.986, 23.897], [5.366, 1.573, 21.89], [7.12, 1.546, 23.841], [5.583, 3.739, 16.842], [2.752, 4.089, 18.479], [5.369, 6.824, 21.892], [6.648, 7.619, 19.383], [5.367, 2.836, 23.471], [8.868, 4.304, 22.082], [8.875, 1.576, 21.888], [0.119, 5.421, 22.375], [1.872, 6.823, 21.892], [7.119, 0.17, 22.375], [0.214, 6.016, 20.223], [3.619, 3.989, 23.903], [8.784, 8.964, 18.901], [7.118, 5.421, 22.375], [3.619, 0.171, 22.381], [5.522, 6.003, 17.51], [3.367, 0.304, 17.238], [4.016, 7.64, 19.689], [3.344, 5.321, 20.139], [5.882, 1.751, 18.011], [1.872, 9.55, 22.084], [8.87, 8.088, 23.472], [6.861, 0.163, 20.318], [3.619, 6.796, 23.847], [0.12, 1.547, 23.847], [5.367, 4.303, 22.081], [0.329, 0.234, 20.239], [7.12, 9.237, 23.901], [1.75, 8.761, 18.801], [5.587, 9.665, 18.108], [7.128, 5.332, 20.26], [7.591, 7.505, 15.066], [7.914, 4.585, 14.315], [1.913, 9.041, 15.975], [1.279, 5.088, 15.754], [1.148, 3.242, 17.126], [3.526, 2.308, 13.242], [6.553, 4.294, 11.973], [5.375, 1.351, 12.755], [7.564, 3.809, 16.867], [8.795, 6.738, 19.515], [7.131, 8.364, 17.226], [4.165, 4.965, 12.107], [4.873, 6.874, 13.658], [9.206, 0.152, 13.748], [1.523, 3.86, 13.949], [5.143, 8.337, 15.877], [3.544, 4.324, 16.693], [5.282, 10.417, 14.419], [0.74, 0.64, 17.438]]}, "structure_after_r2SCAN": {"cell_angstrom": [10.5, 10.5, 29.0], "elements": "O O O O O O O O O Si O O Si Si O Si Si Si O O O O O O O Si O O O O O Si O O O O O O O O O O Si Si Si O Si O O O Si O O O Si Si O O Si Si Si O Si O Si Si O O Si O Si Si O Hf O O Hf Hf Hf O O Hf Hf O O O O Hf O O O O Hf Hf Hf Hf Hf O O O O Hf Hf O O O Hf O Hf O O O Hf Hf O O Hf O O Hf O Hf O O O Hf Hf O O O O O O Hf O O O O O O O O O O Ba Ba Dy O O O Dy O Dy Dy Ba O Ba O O O O O", "tags": "011011101101010001010010001001110010000111001101111111010001000001001111211122121221111211221111112221122222122211212222221212211111221222121111111111111111111111", "positions_angstrom": [[2.528, 2.356, 7.635], [2.672, 7.812, 10.827], [10.426, 0.481, 10.427], [9.384, 2.866, 5.362], [9.981, 8.953, 15.111], [9.1, 4.356, 11.63], [8.606, 1.965, 18.209], [5.701, 1.542, 8.02], [5.207, 1.805, 10.7], [1.469, 7.408, 9.825], [9.777, 0.232, 5.632], [0.701, 6.094, 10.554], [1.121, 2.605, 8.409], [1.345, 1.097, 10.941], [4.651, 5.591, 5.092], [5.046, 5.304, 8.247], [5.757, 1.38, 6.408], [9.823, 9.708, 9.638], [10.267, 6.33, 7.448], [5.319, 4.891, 14.801], [6.161, 8.542, 7.75], [0.676, 4.146, 8.252], [4.456, 9.225, 12.162], [8.3, 8.687, 6.08], [2.06, 7.514, 8.233], [2.782, 2.344, 6.016], [2.484, 10.473, 10.816], [6.246, 7.569, 5.307], [6.214, 5.723, 7.215], [8.465, 9.448, 10.411], [0.329, 8.509, 9.914], [9.585, 5.752, 10.907], [2.756, 3.814, 5.329], [6.211, 10.37, 5.933], [7.492, 2.788, 9.886], [10.495, 1.789, 7.568], [9.468, 9.701, 8.086], [2.093, 6.323, 5.923], [4.251, 1.66, 5.794], [4.454, 9.208, 9.542], [1.492, 2.357, 9.949], [6.582, 7.746, 10.337], [6.706, 8.83, 6.253], [8.045, 3.649, 5.949], [3.547, 9.243, 10.889], [1.13, 1.624, 12.452], [3.29, 5.213, 5.911], [7.394, 9.018, 12.602], [1.642, 1.746, 14.947], [4.745, 6.623, 9.128], [0.639, 2.117, 16.232], [5.354, 4.003, 9.137], [7.792, 2.156, 12.516], [8.824, 7.02, 11.602], [1.117, 7.121, 6.962], [7.698, 3.353, 11.424], [1.428, 1.684, 5.368], [7.371, 4.934, 5.12], [9.78, 4.975, 8.214], [9.215, 7.58, 15.464], [6.162, 5.963, 5.61], [6.855, 2.518, 5.972], [9.676, 9.382, 6.516], [8.59, 4.231, 7.389], [10.389, 1.69, 5.936], [5.521, 8.07, 9.15], [3.717, 4.89, 7.441], [0.492, 8.458, 6.27], [1.935, 2.618, 13.569], [8.953, 5.538, 9.453], [5.904, 2.451, 9.426], [7.796, 8.264, 11.255], [3.563, 9.582, 23.653], [5.082, 0.519, 16.203], [7.286, 10.674, 15.922], [9.968, 6.298, 14.833], [1.814, 3.181, 23.222], [1.814, 8.43, 23.22], [5.722, 8.874, 13.719], [7.065, 7.141, 23.589], [2.659, 6.846, 15.034], [3.563, 5.766, 22.122], [5.314, 8.429, 23.221], [3.835, 0.347, 19.952], [1.765, 6.113, 17.779], [4.906, 4.075, 18.752], [5.821, 2.332, 15.261], [0.067, 0.516, 22.122], [2.942, 2.446, 19.026], [9.652, 2.18, 15.513], [0.061, 4.331, 23.646], [5.312, 9.896, 21.833], [1.951, 0.526, 18.814], [7.854, 2.07, 16.458], [4.95, 2.106, 19.45], [5.341, 6.179, 19.259], [4.533, 6.608, 15.463], [9.003, 7.286, 17.072], [0.064, 7.142, 23.589], [3.565, 1.891, 23.595], [1.814, 4.645, 21.831], [5.324, 9.306, 19.674], [1.921, 7.224, 19.446], [8.816, 9.9, 21.829], [1.816, 1.919, 21.641], [8.817, 7.171, 21.635], [8.814, 3.179, 23.215], [0.065, 9.583, 23.647], [8.797, 0.567, 19.49], [7.061, 4.33, 23.642], [5.31, 1.917, 21.635], [7.065, 1.89, 23.586], [5.497, 3.937, 16.587], [2.689, 4.32, 18.286], [5.314, 7.168, 21.637], [6.592, 7.877, 19.101], [5.312, 3.18, 23.216], [8.813, 4.648, 21.828], [8.819, 1.92, 21.633], [0.063, 5.765, 22.12], [1.816, 7.167, 21.637], [7.064, 0.514, 22.12], [0.174, 6.282, 19.981], [3.564, 4.332, 23.648], [8.677, 9.324, 18.72], [7.063, 5.765, 22.12], [3.564, 0.514, 22.126], [5.513, 6.162, 17.248], [3.305, 0.506, 17.067], [3.985, 7.894, 19.361], [3.309, 5.601, 19.901], [5.794, 2.012, 17.64], [1.817, 9.894, 21.829], [8.815, 8.432, 23.217], [6.755, 0.575, 20.044], [3.564, 7.14, 23.592], [0.064, 1.89, 23.592], [5.311, 4.646, 21.826], [0.233, 0.6, 19.996], [7.064, 9.581, 23.646], [1.676, 9.044, 18.654], [5.579, 9.964, 17.899], [7.098, 5.631, 20.012], [7.622, 7.717, 14.98], [7.768, 5.141, 14.087], [1.855, 9.164, 15.951], [1.254, 5.32, 15.565], [1.058, 3.503, 16.978], [3.446, 2.747, 13.049], [6.413, 4.194, 11.958], [5.456, 1.967, 12.935], [7.48, 4.042, 16.47], [8.755, 7.054, 19.31], [7.173, 8.714, 17.024], [4.037, 5.27, 12.09], [5.116, 7.035, 13.542], [9.304, 0.313, 13.507], [1.331, 4.082, 13.757], [5.095, 8.626, 15.696], [3.461, 4.498, 16.508], [4.98, 10.706, 14.152], [0.694, 0.888, 17.264]]}, "notes_on_the_results": {"known_limit": "Where our DFT code holds a lanthanide's 4f shell in the core, it uses pslibrary's PAW files with an added f projector. That projector was set by agreement with VASP, so a repeat in VASP isn't wholly independent. "}, "run_times": ["melt and quench of 2 cells with the learned potential PET-MAD, 64 runs (162 atoms): 2,044 to 5,319 s each on 4 vCPUs (AMD EPYC, Intel Xeon).", "r²SCAN relaxation in our DFT code, 128 runs (162 atoms): 120 to 1,355 s each on 16 vCPUs (AMD EPYC, Intel Xeon).", "HSE06 single point in our DFT code, 4 runs (162 atoms): 487 to 841 s each on 16 vCPUs (AMD EPYC)."]}